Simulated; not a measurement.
{"formula": "Sr6PtBi2", "space_group": "P-62m", "property": "relaxed structure and formation energy", "method": {"name": "r²SCAN+rVV10", "program": "dft", "known_error": "On compounds with a large volume per atom in our tests, it missed measured formation enthalpies by 0.06 eV per atom and volumes by 1.7% on average. Its competing phases and elements may have used any of our builds. Put on one zero, their energies agreed within 0.13 meV per atom in nine of ten, but about one magnetic run in fifty ended in another state."}, "notes": ["A learned potential took the relaxation's first steps, and DFT finished it. No distortion of lower symmetry was looked for, except any that an order of spins or orbitals brings, so the crystal may be unstable against one.", "The hull is built from a list of measured and predicted phases of these elements, in the same method. Most of those were relaxed by a learned potential and then loosely by DFT, which in a few left the potential's cell as it was.", "In our tests the cohesive energies of 22 transition metals missed by 0.4 eV per atom on average, and a compound carries its elements' errors in proportion.", "Without spin–orbit coupling, which lowers free atoms of Tl, Pb, Bi and Po, the cohesive energy is too high.", "The states at the Fermi level are averaged over about 0.1 eV.", "A label such as Sr1 counts that element's sites, in the structure's order.", "The formation energy is relative to fcc Sr (ferromagnetic in r²SCAN+rVV10, unlike the real metal; the moments lower that metal by about 8 meV per Sr atom), fcc Pt and rhombohedral Bi.", "Our list of phases has no other structure of this formula, so none was compared."], "caution": "Some of these results are doubtful; see the notes after them.", "structure": {"cell": {"a": 8.831, "c": 4.783}, "sites": [["Sr", "3f", 0.4048, 0, 0], ["Sr", "3g", 0.7577, 0, 0.5], ["Pt", "1a", 0, 0, 0], ["Bi", "2d", "1/3", "2/3", 0.5]], "relaxed_in": "r²SCAN+rVV10", "before_relaxation": {"source": "a calculated one from the Alexandria database", "space_group": "P-62m", "cell": {"a": 8.955, "c": 4.809}, "sites": [["Sr", "3f", 0.4031, 0, 0], ["Sr", "3g", 0.7583, 0, 0.5], ["Pt", "1a", 0, 0, 0], ["Bi", "2d", "1/3", "2/3", 0.5]]}}, "values": {"formation_energy_eV_per_atom": -0.804, "energy_above_hull_meV_per_atom": 80, "cohesive_energy_eV_per_atom": 3.35, "band_gap_eV": 0.0, "states_at_fermi_level_per_eV_per_atom": 0.34, "unenhanced_sommerfeld_coefficient_mJ_per_K2_per_mol_of_atoms": 0.81, "density_g_per_cm3": 5.85, "volume_Å3_per_atom": 35.9, "magnetic_order": "ferromagnetic", "kind_of_order_is_decided_in_this_method": false, "net_moment_μB_per_formula_unit": 0.86, "formation_energy_with_spin_orbit_eV_per_atom": -0.783, "band_gap_with_spin_orbit_eV": 0.0, "states_at_fermi_level_with_spin_orbit_per_eV_per_atom": 0.31, "dimensions_of_bonding": 3, "is_polar": false, "nearest_neighbours_Å": {"Sr–Pt": 3.21, "Sr–Bi": 3.42}, "neighbours": {"Sr1": "1 Pt at 3.57 Å, 4 Bi at 3.60 Å and 6 Sr at 3.93 Å", "Sr2": "2 Pt at 3.21 Å, 2 Bi at 3.42 Å and 8 Sr (2 at 3.71 and 6 at 3.93 Å)", "Pt": "9 Sr (6 at 3.21 and 3 at 3.57 Å) [tricapped trigonal prism]", "Bi": "9 Sr (3 at 3.42 and 6 at 3.60 Å)"}, "lowest_mixture_of_other_formulas": [{"formula": "Sr5Bi3", "space_group": "P6_3/mcm", "share_of_atoms": 0.593, "formation_energy_eV_per_atom": -1.096, "structure_is_from": "the Materials Project"}, {"formula": "Sr7Pt3", "space_group": "Pnma", "share_of_atoms": 0.337, "formation_energy_eV_per_atom": -0.628, "structure_is_from": "the Materials Project"}, {"formula": "Sr6Pt", "space_group": "Pnma", "share_of_atoms": 0.071, "formation_energy_eV_per_atom": -0.323, "structure_is_from": "Alexandria"}], "energy_above_that_mixture_meV_per_atom": 80}, "notes_on_the_results": {"notes": ["The values with spin–orbit coupling rest on a further run, with no atom moved and the spins started along c. All the others leave it out. In our tests on four compounds of Pb, formation energies lay 0.12 eV per atom below measured enthalpies on average without the coupling, and 0.03 below with it. The coupling's change in the states at the Fermi level is only rough, above all near a band's edge, since its tetrahedra aren't corrected for the bands' curvature.", "The magnetic order is undecided, since a rougher run with opposed spins, which are slight within the atomic spheres, ended near or below parallel spins and wasn't followed up. DFT often gives a metal weak moments that the real one lacks, so this one's may not be real."]}, "run_times": {"relaxation_and_ground_state": ["The learned potential PET-MAD, first guess at the structure, which DFT may not use (9 atoms): 12 s on 4 vCPUs (Intel Xeon).", "r²SCAN+rVV10 single point, 5 runs (9 atoms): from 11 s (128 k-points, light settings) to 28 s (128 k-points, spin-polarised, light settings) on 4 vCPUs (AMD EPYC), summing to 90 s.", "r²SCAN+rVV10 single point, 4 runs (spin-polarised, light settings): from 15 s (9 atoms, 128 k-points) to 41 s (18 atoms, 64 k-points) on 16 vCPUs, summing to 1.9 min.", "r²SCAN+rVV10 relaxation, 3 runs (9 atoms): from 12 s (396 k-points, 2 steps) to 72 s (396 k-points, spin-polarised, 3 steps) on 16 vCPUs, summing to 1.9 min.", "r²SCAN+rVV10 single point with band energies (9 atoms, 396 k-points, bands at 88 k-points, spin-polarised): 38 s on 16 vCPUs (AMD EPYC).", "r²SCAN+rVV10 single point with density of states (9 atoms, 96 k-points, 768-point k-mesh for the density of states, spin-polarised): 28 s on 16 vCPUs (Intel Xeon).", "r²SCAN+rVV10+SOC single point with density of states (9 atoms, 96 k-points, 768-point k-mesh for the density of states): 64 s on 16 vCPUs (Intel Xeon).", "Together these used 1.7 vCPU-hours."]}}